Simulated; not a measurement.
{"step": "CH3NH2* → CH2NH2* + H*", "face": "IrSi(011)", "about": "Part of a network of reactions for the thermal atomic layer deposition of IrSi on itself. The slab was cut from the crystal at rev-vdW-DF2's lattice (a = 5.556, b = 3.295, c = 6.265 Å), and is 7.4 Å thick, with its lowest 50% of atoms held and Si outermost. In rev-vdW-DF2 it had the lowest surface energy, by only 1 to 3%, of 38 endings of 9 low-index faces that aren't polar, each in its smallest cell, at chemical potentials midway between those of the film's equilibria with its two neighbouring solids. In rev-vdW-DF2's tests of this slab with Cl, CO and an adatom, a finer k-mesh than the energies' moved an energy of adsorption by up to 0.03 eV (1.6%), and more held layers by 0.07 eV (4.1%), where the percentages are of those energies' mean size.", "method": "Plane-wave PAW DFT in our DFT code. rev-vdW-DF2 made the structures and vibrations, from starts that learned potentials proposed, and r²SCAN+rVV10, optB88-vdW and RPBE are single points on those structures. optB88-vdW is close kin to rev-vdW-DF2, so their agreement shows little, and RPBE has no dispersion, so it binds large fragments too weakly. A star marks what is adsorbed. Each fragment is alone in its cell on a clean face, where a film that grows is crowded and rough. Energies are electronic, with no zero-point energy unless they say so. The slab is Ir48Si48, with its lowest 48 atoms held, in a cell of 1.57 nm² by 25 Å, with a dipole correction. Its k-mesh is 2×2 shifted for structures and 2×2 shifted for energies, which are extrapolated from a Gaussian smearing of 0.2 eV. Each energy had a search for lower electronic states. rev-vdW-DF2's also tested for a magnet, and the other methods have spin only where it found one. Wavenumbers are with the slab held still, so by the reduced mass the stretch of a bond to one of its atoms is too low, by up to about half where that atom is much the lighter. Reactants and products are each at their lowest found, and apart, from runs that aren't among those timed here. Free molecules and solids were relaxed in rev-vdW-DF2 too, in cells and meshes of their own, and each method has one cutoff for them and the slab. Atoms count as bonded within 1.22 times the sum of their covalent radii plus 0.1 Å, and hollows of different stacking aren't told apart.", "search": "The learned potential PET-MAD began 18 scans and 40 guesses with the bonds half made, and refined the lowest, which it also tried at 24 other places. Another learned potential climbed from 32 copies of the lowest tops. DFT tried 4 of the lowest paths, and a lower one may exist. Moves between sites and conformers are taken to be faster than the step. One calculator jumped between all these structures, which is the likely cause of any warning on its trajectory's energy.", "known_errors": ["Against 15 barriers of small molecules on Ru, Rh, Ir and NiAl, derived from measurements (three are those of functionals that match molecular beams, one of them RPBE), the mean absolute error was 0.41 eV (46% of the mean size) in rev-vdW-DF2, 0.50 (55%) in r²SCAN+rVV10, 0.35 (39%) in optB88-vdW and 0.16 (18%) in RPBE. On average rev-vdW-DF2 put the 7 from the gas 0.56 eV (77%) too low, the 5 splittings on the surface 0.29 eV (31%) too low and the 3 recombinations 0.28 eV (22%) too high. In rev-vdW-DF2, 29 differences between them of over 0.2 eV (0.87 on average) were 58% off, and 86% had the right sign. So rev-vdW-DF2 missed our pass mark (0.2 eV and 25%, with differences under 50% off and 85% right in sign). RPBE met it. Trends between faces are barely tested. No measured case had a halogen, a precursor or a large ligand, or was on Mo or a silicide.", "A random 162 steps were searched again on PET-MAD alone, about three times as hard and from another seed. In rev-vdW-DF2 its top was over 0.1 eV lower (about 14% of a typical barrier) in 24, and that much higher in 11. Only 10 of the lower ones were converged saddles that lead to the products, and those were at most 0.5 eV lower.", "As a test of the program alone, VASP made r²SCAN+rVV10 single points on the same structures for 1099 steps of smaller fragments without spin. Its barriers differed from our DFT code's by a mean 0.004 eV (0.6% of their mean size), and by at most 0.03."], "outcome": "The top is a saddle that was converged on DFT's forces, with a negative curvature along its mode. DFT relaxations from its two sides gave the structures before and after it. Those could stop at 0.05 eV/Å, so either may be a shelf and no true minimum.", "top_above_the_reactants_eV": {"rev-vdW-DF2": 1.56, "r²SCAN+rVV10": 1.67, "optB88-vdW": 1.61, "RPBE": 1.72, "range": "0.16 eV, 10% of their mean size (0.11 eV without RPBE)"}, "top_above_the_free_molecule_eV": {"rev-vdW-DF2": -0.01, "r²SCAN+rVV10": -0.15, "optB88-vdW": 0.08, "RPBE": 0.79, "range": "0.94 eV, 365% of their mean size (0.23 eV without RPBE)", "signs": "differ"}, "reaction_energy_eV": {"rev-vdW-DF2": 0.4, "r²SCAN+rVV10": 0.26, "optB88-vdW": 0.51, "RPBE": 0.63, "range": "0.37 eV, 82% of their mean size (0.25 eV without RPBE)", "signs": "agree"}, "rates": {"about": "By transition-state theory, at kT/h over the highest in free energy of the top and the two sides, with no tunnelling, diffusion or count of equivalent paths. Where two fragments meet, a constant is per site, and is to be multiplied by both coverages. The adsorbate's atoms vibrate harmonically on a rigid slab, with imaginary modes and those under 50 cm⁻¹ raised to that, which understates the entropy of what is loosely bound.", "°C": [200, 300, 400], "forward": {"rev-vdW-DF2_zero_point_change_to_the_top_eV": -0.17, "rev-vdW-DF2_prefactor_over_the_top_at_300_°C_per_s": "6.7e+11", "log10_rate_constant_per_s": {"rev-vdW-DF2": [-3.0, -0.4, 1.4], "r²SCAN+rVV10": [-4.2, -1.4, 0.6], "optB88-vdW": [-3.6, -0.9, 1.0], "RPBE": [-4.7, -1.8, 0.3], "range": [1.7, 1.4, 1.1], "range_without_RPBE": [1.2, 1.0, 0.8]}}, "backward": {"rev-vdW-DF2_zero_point_change_to_the_top_eV": -0.05, "rev-vdW-DF2_prefactor_over_the_top_at_300_°C_per_s": "7.7e+12", "log10_rate_constant_per_s": {"rev-vdW-DF2": [1.0, 3.1, 4.6], "r²SCAN+rVV10": [-1.7, 0.9, 2.7], "optB88-vdW": [1.6, 3.6, 5.0], "RPBE": [1.7, 3.7, 5.1], "range": [3.4, 2.8, 2.4], "range_without_RPBE": [3.3, 2.7, 2.3]}}, "from_the_gas": {"about": "Of an ideal gas that is trapped at every collision, and then either leaves or takes this step, on 15 sites a nm².", "collisions_per_site_and_s_at_10_Pa": [14000.0, 13000.0, 12000.0], "log10_chance_per_collision": {"rev-vdW-DF2": [-4.1, -4.1, -4.1], "r²SCAN+rVV10": [-2.5, -2.9, -3.1], "optB88-vdW": [-5.1, -5.0, -4.9], "RPBE": [-12.6, -11.2, -10.1], "range": [10.1, 8.3, 7.0], "range_without_RPBE": [2.6, 2.1, 1.8]}}}, "in_rev-vdW-DF2": {"apart": {"CH3NH2*": "N to 1 Si", "CH2NH2*": "C to 1 Ir; N to 1 Si", "H*": "H to 1 Ir"}, "along_the_path": {"before": {"eV_against_the_top_on_the_structures_mesh": -1.51, "parting_C1–H2_Å": 1.1, "bonded": "N to 1 Si"}, "top": {"eV_against_the_top_on_the_structures_mesh": 0.0, "parting_C1–H2_Å": 1.48, "bonded": "C to 1 Ir; H to 1 Ir; N to 1 Si"}, "after": {"eV_against_the_top_on_the_structures_mesh": -0.55, "parting_C1–H2_Å": 2.25, "bonded": "C to 1 Ir; H to 2 Ir; N to 1 Si"}}, "at_the_top": {"bonds_to_the_slab_Å": {"C1–Ir(s)": [2.4], "H2–Ir(s)": [1.72], "N5–Si(s)": [1.97]}, "own_bonds_Å": {"C1–H3": 1.1, "C1–H4": 1.09, "C1–N5": 1.49, "N5–H6": 1.03, "N5–H7": 1.03}, "bader_charge_e": -0.08, "bader_charges_e": {"C1": 0.15, "H2": 0.05, "H3": 0.05, "H4": 0.06, "N5": -1.2, "H6": 0.39, "H7": 0.41}, "work_function_eV": {"clean": 4.95, "with_it": 4.13}, "d_band_centre_of_the_bonded_atoms_when_clean_eV": -2.08, "largest_move_of_a_slab_atom_Å": 0.25, "wavenumbers_cm-1": "975i 119 177 206 356 437 630 661 779 955 1021 1054 1162 1256 1404 1552 1664 2959 3068 3249 3356", "structure_Å": "C1 0.00 0.00 1.78; H2 0.93 -0.37 0.69; H3 0.83 -0.29 2.44; H4 -0.36 0.98 2.08; N5 -1.11 -0.99 1.84; H6 -1.70 -0.90 2.67; H7 -0.74 -1.95 1.81; Ir(s) 0.08 0.43 -0.58; Si(s) -1.95 -0.80 0.07"}}, "notes": ["No barrier was sought between the gas and its adsorbed state."], "run_times": ["a search for a fragment's poses with the learned potential PET-MAD (103 atoms): 153 s on 16 vCPUs (AMD EPYC).", "a search for a step's saddles with the learned potential PET-MAD (103 atoms): 1,357 s on 16 vCPUs (AMD EPYC).", "rev-vdW-DF2 search for a saddle and its ends in our DFT code, with the learned potential PET-MAD choosing the steps, 2 runs (103 atoms): 758 to 1,066 s each on 16 vCPUs (AMD EPYC, Intel Xeon).", "rev-vdW-DF2 relaxation of a slab in our DFT code (96 atoms): 55 s on 16 vCPUs (AMD EPYC).", "rev-vdW-DF2 single point on a slab in our DFT code, with a search for lower electronic states, 3 runs (96 to 103 atoms): 29 to 266 s each on 16 vCPUs (AMD EPYC).", "r²SCAN+rVV10 single point on a slab in our DFT code, with a search for lower electronic states, 2 runs (96 to 103 atoms): 116 to 172 s each on 16 vCPUs (AMD EPYC).", "optB88-vdW single point on a slab in our DFT code, with a search for lower electronic states, 2 runs (96 to 103 atoms): 31 to 44 s each on 16 vCPUs (AMD EPYC).", "RPBE single point on a slab in our DFT code, with a search for lower electronic states, 2 runs (96 to 103 atoms): 21 to 44 s each on 16 vCPUs (AMD EPYC, Intel Xeon).", "searches for saddles and their ends with a learned potential, and not DFT (103 atoms): 8 s on one shared H100.", "rev-vdW-DF2 force constants of an adsorbate by finite differences in our DFT code, 2 runs (103 atoms): 328 to 774 s each on 16 vCPUs (AMD EPYC)."]}